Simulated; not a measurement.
{"formula": "Ti4ZnSnC2", "space_group": "P-6m2", "property": "optical response and colour of a metal", "method": {"name": "r²SCAN", "program": "dft", "known_error": "In our tests on 21 metals, its reflectance near 633 nm missed the measured one by 4 percentage points in the median, but by 19 to 28 in copper, TiN and AuAl₂, and in an earlier test by 38 in VN."}, "notes": ["The spectrum is that of independent particles, without local fields or spin–orbit coupling. The free electrons' damping isn't calculated, but taken as 0.1 eV. The transitions between bands are smeared by 0.1 eV, and their lifetimes, which would smooth peaks and dips, are left out.", "A reflectance is a flat surface's at normal incidence, and the colour is that of its mirror reflection in daylight. They and ε are means over polarisations. The film is free-standing and has that mean ε, and the sunlight is AM1.5G. The sphere is far smaller than the wavelength, and a value for a range is a mean over photon energy. The dip is the lowest clear local minimum from 390 to 750 nm, and its place is only rough.", "The lowest plasmon is taken as the first energy at which ε₁ rises through zero with an ε₂ under 2, or under 5 if that zero is sharp. The strongest peak of energy loss can lie far higher. Over 8 eV ε₁ often grazes zero, so the plasmon can be many eV wide, and another zero could have counted. Its energy hasn't been tested against measurement."], "values": {"unscreened_plasma_energy_of_free_electrons_eV": 3.44, "least_unscreened_plasma_energy_over_polarisations_eV": 1.35, "polarisation_of_plasmon_and_onset": "across c", "lowest_plasmon_eV": 15.89, "interband_onset_eV": null, "reflectance_percent": {"450 nm": 41, "550 nm": 44, "633 nm": 51, "650 nm": 53}, "permittivity_at_633_nm": {"ε1": -1.2, "ε2": 17}, "dip_in_reflectance": {"wavelength_nm": 440, "reflectance_percent": 41}, "interband_ε2": {"0.5 eV": 46, "0.75 eV": 44, "1 eV": 47, "1.25 eV": 27, "1.5 eV": 19, "2 eV": 16, "3 eV": 15, "5 eV": 11}, "plasmonic_quality_−ε1/ε2_at_633_nm": 0.07, "colour_CIELAB": {"L*": 74, "a*": 3, "b*": 4, "C*": 5}, "sunlight_absorbed_by_an_opaque_piece_percent": 46, "daylight_through_a_10_nm_film_percent": 30, "width_of_hyperbolic_range_eV": 0.02, "absorption_of_a_small_sphere_in_water_um2_per_um3": {"400 to 700 nm": 14, "700 to 1350 nm": 5.7}, "mean_interband_ε2_from_800_to_2500_nm": 37}, "structure": {"cell": {"a": 3.109, "c": 13.662}, "sites": [["Ti", "2g", 0, 0, 0.3282], ["Ti", "2h", "1/3", "2/3", 0.1628], ["Zn", "1a", 0, 0, 0], ["Sn", "1d", "1/3", "2/3", 0.5], ["C", "2i", "2/3", "1/3", 0.2454]], "relaxed_in": "r²SCAN", "starting_structure": "a calculated one from the Open Quantum Materials Database"}, "ground_state": {"method": "r²SCAN", "program": "dft", "energy_above_hull_meV_per_atom": 35, "magnetic_order": "none"}, "notes_on_the_results": {"notes": ["The free electrons' plasma energy is 3.44 eV (4.1 across c and 1.3 along c). The plasmon is given for light polarised across c, where the crystal conducts best. That polarisation's ε₁ first rises through zero at 0.67 eV, but with an ε₂ of 34 that is too damped to count as a plasmon. The lowest zero that is sharp, or has little loss, is the plasmon at 15.89 eV.", "Up to 8 eV, the mean ε₂ of the transitions between bands has 5 peaks, of which the lowest in energy and the most prominent are 49 at 0.9 eV, 16 at 3.5 eV, 15 at 4.3 eV and 14 at 5.4 eV. For light polarised across c, the ε₂ of the transitions between bands is already over 1 at 0.3 eV, the lowest energy that is looked at, so no onset is given. A clear window, in which it stays under 1 just above the plasmon, is looked for only where the plasmon lies under 5 eV.", "At 633 nm, by axis, ε is −3.6 + 20i across c and 3.7 + 12i along c. Depending on the polarisation, it reflects 57% across c and 40% along c, a contrast of 17 points.", "The absorption of a small sphere of it in water has no strong, clear peak between 0.5 and 5 eV, but rises to 46 μm² per μm³ by 5 eV. The sphere's plasmon needs ε₁ near −3.5 and a small ε₂.", "From 3.54 eV to 5.40 eV, ε₁ is negative for one polarisation and positive for another, and that is the widest of several such stretches. But to count as hyperbolic it has to be larger in size than ε₂ in both, and no such range is 0.05 eV wide. Within that stretch it comes nearest at 3.72 eV, where ε is −3.9 + 14i across c and 4.9 + 7.9i along c."]}, "run_times": {"this_property": ["r²SCAN single point with independent-particle optics (8 atoms, 784 k-points, 98 bands, k·p interpolation between the k-points): 1.7 min on 4 vCPUs (AMD EPYC)."]}}